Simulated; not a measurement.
{"formula": "V4Cr5Al", "space_group": "P4/mmm", "property": "Bader charges", "method": {"name": "r²SCAN, with Bader's analysis of the density", "program": "our DFT code", "known_error": "In our tests on over 100 crystals, our DFT code's and VASP's mean charges of an element differed by 0.01 e in the median, and by about 0.3 e at most, in perchlorates, where our DFT code's match a calculation with all the electrons."}, "notes": ["Sites are numbered by element in the order of the structure's list, and are given only where an element's atoms differ by 0.05 e or more.", "A Bader charge is not an oxidation state: in a salt it's usually smaller, and in an alloy it also counts how the atoms share the space.", "Our own script averages the atoms' charges, and gives any maximum of the density on a bond between two like atoms of a non-metal or metalloid to those atoms.", "Electrons between the atoms, as in an electride, count as an atom's unless the density has a maximum there.", "The remaining notes are on the crystal's structure and ground state.", "r²SCAN puts the magnetic metals Cr, Fe and Co too low in energy beside many of their compounds, so one that has been made can seem unstable, most of all where that element is among its competing phases.", "r²SCAN can give a metal moments that are too large, or that the real one lacks, and can choose the wrong order."], "values": {"mean_charges_e": {"V": 0.45, "Cr": -0.42, "Al": 0.32}, "charges_of_unlike_sites_e": {"Cr1": -0.46, "Cr2": -0.4, "Cr3": -0.43}, "mean_basin_volumes_Å3": {"V": 11.7, "Cr": 14.4, "Al": 12.6}}, "structure": {"cell": {"a": 2.974, "c": 14.853}, "sites": [["V", "2g", 0, 0, 0.0981], ["V", "2g", 0, 0, 0.2968], ["Cr", "1c", 0.5, 0.5, 0], ["Cr", "2h", 0.5, 0.5, 0.1978], ["Cr", "2h", 0.5, 0.5, 0.3928], ["Al", "1b", 0, 0, 0.5]], "relaxed_in": "r²SCAN", "starting_structure": "a calculated one from the Alexandria database"}, "ground_state": {"method": "r²SCAN", "program": "our DFT code", "energy_above_hull_meV_per_atom": 89, "magnetic_order": "ferrimagnetic"}, "run_times": {"this_property": ["Our DFT code, r²SCAN single point with Bader charges (10 atoms, 676 k-points, spin-polarised): 2.7 min on 4 vCPUs (Intel Xeon)."]}}